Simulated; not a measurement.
{"subject": "A step of wet etching: the Si–N bond of Si(NHSiH₃)(OH)₂–NHSiH₃, attacked in water by H₂PO₄⁻, with 3 further water molecules", "context": "The cluster is a free molecule that stands for one site of silicon nitride, with no lattice to hold it. The etchant is met in hot phosphoric acid. Clusters and etchants are crossed systematically, so this needn't be a workable etch, and one step's rate isn't a film's etch rate.", "cluster_smiles": "O[Si:1](O)(N[SiH3])[NH:2][SiH3]", "etchant_smiles": "[O-:3]P(O)(O)=O", "numbered_atoms": "1 is the centre, 2 leaves it, and 3 or an atom like it attacks. Protons on N, O, S and halogens are free to move, so the names are of the starting forms.", "total_charge": -1, "method": {"search": "A learned potential (OrbMol-v2), with a correction for the solvent that we fitted to DFT, searched at random for the complexes, intermediates and saddles, with protons passing directly or by way of the other molecules. It kept only paths on which the named etchant breaks the named bond, though a water may bind the centre too, and which leave the cluster's other bonds whole. So an attack by another of the molecules, on another bond or on a capping group may be faster. Most of that search ran on a quicker network that we taught to copy the potential, which then refined the lowest. All structures are closed shells, so no path by way of radicals, or of the solid's own electrons and holes, was searched.", "structures_and_vibrations": "B3LYP-D4 in PySCF, in a C-PCM continuum of water with SMD's radii (but at least 2 Å for metals), then converged the lowest candidates, followed each saddle downhill to both its ends by relaxations in short steps, and gave the vibrations, by differences of its forces. Its basis is def2-SVP on H to F, and def2-TZVP on heavier atoms without the main groups' f functions, with diffuse functions on N, chalcogens and halogens. Every structure, vibration and energy here is from DFT or beyond. ", "energies": "Final energies are single points by PySCF, in the def2-TZVPD basis with density fitting, in SMD's continuum of water at 25 °C, with SMD18's radii for Br and I and at least 2 Å for each metal. Elements past Kr have def2's scalar-relativistic core potentials, and there is no other relativity, no spin–orbit coupling and no counterpoise correction. The second continuum is C-PCM, with 1.2 times the van der Waals radii (1.32 Å for H, and at least 2.4 Å for metals) and no surface tensions. The values in a vacuum are on the same structures. There most ions with two or more negative charges don't bind their last electrons, which only the basis holds in. CCSD(T) is a composite estimate of its basis limit in a vacuum, with ωB97M-V's solvation energy added: Hartree–Fock in quadruple zeta, MP2's correlation extrapolated from triple and quadruple zeta (both by PySCF), and Psi4's DLPNO-CCSD(T) less its local MP2 in triple zeta, with its normal cut-offs, but for a tight one on pairs and looser ones on triples. The bases are jun-cc-pV(n+d)Z for H, B to F and Al to Cl, cc-pwCVnZ for the d block, and aug-cc-pwCVnZ less its highest diffuse shell for the heavier p block, with core potentials from Cu on. The d block's outer cores and the heavier p block's d shells are correlated, and other cores are frozen. On 14 small reactions of ours, the local approximation was 0.014 eV (0.6% of their mean size) from canonical CCSD(T) on average, and at most 0.04 eV (3%), and bound every complex a little too weakly.", "charges_and_bond_orders": "Charges, Wiberg's bond orders (both in intrinsic atomic orbitals) and frontier levels are ωB97M-V's in SMD. Atoms are numbered by their lines in that point's own structure, and angles are in degrees.", "free_energies": "A free energy adds to each method's energy the zero-point and thermal terms of a rigid rotor and harmonic oscillator, with Grimme's free-rotor entropy for soft modes, at 1 mol/L. Each state is the lowest arrangement that was found for it, with no symmetry number or entropy of conformers, so values are for one bond. Changes of conformer and of hydrogen bonds, the moves of protons away from an intermediate's centre or within the reactants' and products' complexes, and a metal's uptake of water are all taken to be fast.", "barriers_and_rates": "The barrier is the largest rise in free energy along the path, from the separate reactants, their complex, or any intermediate that is reached before that rise's top. B3LYP-D4, with estimated thermal terms, judges which minima off the path are so reached. But where such a minimum seemed deep enough to raise the barrier, and its way in lay within about 30 kJ/mol of that top, ωB97M-V at 25 °C settles it for all methods. Every method's barrier is along the path that is lowest by ωB97M-V, which needn't be its own lowest. Rates are Eyring's, with no tunnelling or recrossing. The continuum is that of pure water at 25 °C at every temperature, which is a rough stand-in for a hot or concentrated bath, and its own entropy is counted in the energy. Bringing molecules together costs a gas's entropy here, so a barrier from the separate reactants probably grows too fast with temperature, by roughly 15 kJ/mol in 100 K, and these rates give no reliable activation energy."}, "known_errors": "These calculations missed their check against measurements, in every method. On 31 measured rates of molecules in water, ωB97M-V's barriers are 13 kJ/mol (17%) off on average, which is over a hundredfold in rate. It orders 49 of 53 clearly different pairs of molecules' rates rightly, but its differences are about as far off as the measured ones are large. Against 19 etch rates of Si, Ge and their compounds, each taken as one site's barrier, it's 27 kJ/mol (30%) off, and orders only 16 of 21 clear pairs rightly, so it doesn't predict selectivities. Its 22 activation energies are 30 kJ/mol (51%) too low on average. No molecule tested an oxidation, fluoride's attack on Si, or any bond of Si or Ge but Si–O, and nothing tested HfO₂, ZrO₂, a low-k film or any III–V compound but AlN. For Si–N bonds, ωB97M-V's barriers are 38 kJ/mol (40%) too low on average against six etch rates of silicon nitride, and they wrongly make it faster than silica in dilute HF. In our own tests, three new searches in place of the one, with an earlier and less thorough way of following them up, moved 102 barriers by 4 kJ/mol (6%) on average, 13 of them by over 10, and by at most 26. Converging and vibrating the structures again in a triple-zeta basis on every atom moved 21 smaller cases' barriers by 1.2 kJ/mol (1.4%) on average, and by at most 4. The forces leave out the grid's response. Adding it, on a finer grid, moved 34 structures' free energies by 0.3 kJ/mol on average (0.4% of a typical barrier), and by at most 3.", "separate_reactants": {"about": "The zero of every level is the cluster alone at 1 mol/L, and the etchant together with its waters at 1 mol/L, each in the continuum.", "cluster": {"centre": "Si2", "centre's_charge": 1.86, "centre's_neighbours": [{"atoms": "Si2–N6", "group": "NH(Si), which leaves", "length_ang": 1.708, "bond_order": 0.78, "charge": -1.21, "hydrogen_bonds_accepted": 0}, {"atoms": "Si2–O1", "group": "OH", "length_ang": 1.65, "bond_order": 0.75, "charge": -0.91, "hydrogen_bonds_accepted": 0, "angle_from_the_leaving_atom": 104}, {"atoms": "Si2–O3", "group": "OH", "length_ang": 1.652, "bond_order": 0.73, "charge": -0.91, "hydrogen_bonds_accepted": 0, "angle_from_the_leaving_atom": 115}, {"atoms": "Si2–N4", "group": "NH(Si)", "length_ang": 1.708, "bond_order": 0.77, "charge": -1.21, "hydrogen_bonds_accepted": 0, "angle_from_the_leaving_atom": 110}], "highest_filled_eV": -9.76, "lowest_empty_eV": 0.717}, "etchant_with_its_waters": {"molecules": "H₂PO₄⁻ + 3 H₂O", "highest_filled_eV": -10.132}}, "mechanism": "associative: the centre takes a new group, and the bond breaks afterwards", "lowest_path_found": [{"point": "the reactants' complex", "molecules": "Si₃H₁₀N₂O₂ + H₂PO₄⁻ + 3 H₂O", "free_energy_at_25_C_kJ_per_mol": {"ωB97M-V": 10.0, "PBE0-D3(BJ)": 0.1, "r²SCAN-D4": 0.5, "LC-ωPBE-D3(BJ)": 6.3, "ωB97M-V in C-PCM": 5.3}, "energy_without_thermal_terms_by_ωB97M-V_kJ_per_mol": -54.6, "centre": "Si2", "centre's_charge": 1.84, "centre's_neighbours": [{"atoms": "Si2–N6", "group": "NH(Si), which leaves", "length_ang": 1.751, "bond_order": 0.69, "charge": -1.18, "hydrogen_bonds_accepted": 1}, {"atoms": "Si2–O1", "group": "OH", "length_ang": 1.633, "bond_order": 0.79, "charge": -0.94, "hydrogen_bonds_accepted": 0, "angle_from_the_leaving_atom": 107}, {"atoms": "Si2–O3", "group": "OH", "length_ang": 1.634, "bond_order": 0.77, "charge": -0.94, "hydrogen_bonds_accepted": 0, "angle_from_the_leaving_atom": 108}, {"atoms": "Si2–N4", "group": "NH(Si)", "length_ang": 1.711, "bond_order": 0.77, "charge": -1.2, "hydrogen_bonds_accepted": 0, "angle_from_the_leaving_atom": 114}]}, {"point": "saddle 1", "what": "Between the two ends of its descents, Si2–O11 forms.", "unstable_mode_per_cm": "83i", "that_mode_mostly_changes": ["Si2–O11"], "free_energy_at_25_C_kJ_per_mol": {"ωB97M-V": 55.9, "PBE0-D3(BJ)": 54.8, "r²SCAN-D4": 50.8, "LC-ωPBE-D3(BJ)": 53.5, "ωB97M-V in C-PCM": 57.7}, "energy_without_thermal_terms_by_ωB97M-V_kJ_per_mol": -20.0, "centre": "Si2", "centre's_charge": 1.83, "centre's_neighbours": [{"atoms": "Si2–N6", "group": "NH₂(Si), which leaves", "length_ang": 1.843, "bond_order": 0.54, "charge": -0.97, "hydrogen_bonds_accepted": 0}, {"atoms": "Si2–O1", "group": "OH", "length_ang": 1.624, "bond_order": 0.82, "charge": -0.93, "hydrogen_bonds_accepted": 0, "angle_from_the_leaving_atom": 111}, {"atoms": "Si2–O3", "group": "OH", "length_ang": 1.671, "bond_order": 0.69, "charge": -0.92, "hydrogen_bonds_accepted": 0, "angle_from_the_leaving_atom": 99}, {"atoms": "Si2–N4", "group": "NH(Si)", "length_ang": 1.699, "bond_order": 0.82, "charge": -1.18, "hydrogen_bonds_accepted": 0, "angle_from_the_leaving_atom": 114}, {"atoms": "Si2–O11", "group": "O(P)", "length_ang": 2.434, "bond_order": 0.16, "charge": -1.02, "hydrogen_bonds_accepted": 1, "angle_from_the_leaving_atom": 77}]}, {"point": "intermediate 1", "what": "an adduct", "molecules": "Si₃H₁₂PN₂O₆⁻ + 3 H₂O", "free_energy_at_25_C_kJ_per_mol": {"ωB97M-V": -1.7, "PBE0-D3(BJ)": -1.0, "r²SCAN-D4": -5.5, "LC-ωPBE-D3(BJ)": -3.3, "ωB97M-V in C-PCM": -0.9}, "energy_without_thermal_terms_by_ωB97M-V_kJ_per_mol": -77.3, "note": "It's the same molecule as intermediate 2, but for its conformer and any protons away from the centre, with a like group named as the one that leaves. So no saddle need be crossed between them.", "centre": "Si2", "centre's_charge": 1.8, "centre's_neighbours": [{"atoms": "Si2–N6", "group": "NH₂(Si), which leaves", "length_ang": 2.056, "bond_order": 0.37, "charge": -0.94, "hydrogen_bonds_accepted": 0}, {"atoms": "Si2–O1", "group": "OH", "length_ang": 1.669, "bond_order": 0.72, "charge": -0.94, "hydrogen_bonds_accepted": 0, "angle_from_the_leaving_atom": 85}, {"atoms": "Si2–O3", "group": "OH", "length_ang": 1.664, "bond_order": 0.71, "charge": -0.93, "hydrogen_bonds_accepted": 0, "angle_from_the_leaving_atom": 84}, {"atoms": "Si2–N4", "group": "NH(Si)", "length_ang": 1.731, "bond_order": 0.75, "charge": -1.19, "hydrogen_bonds_accepted": 0, "angle_from_the_leaving_atom": 89}, {"atoms": "Si2–O11", "group": "O(P)", "length_ang": 1.775, "bond_order": 0.53, "charge": -0.98, "hydrogen_bonds_accepted": 0, "angle_from_the_leaving_atom": 180}], "imaginary_modes_counted_as_real_per_cm": ["8i"]}, {"point": "saddle 2", "what": "Between the two ends of its descents, Si2–N6 breaks.", "unstable_mode_per_cm": "82i", "that_mode_mostly_changes": ["Si2–N6"], "free_energy_at_25_C_kJ_per_mol": {"ωB97M-V": 2.1, "PBE0-D3(BJ)": 5.2, "r²SCAN-D4": -0.7, "LC-ωPBE-D3(BJ)": 5.2, "ωB97M-V in C-PCM": -0.3}, "energy_without_thermal_terms_by_ωB97M-V_kJ_per_mol": -62.7, "centre": "Si2", "centre's_charge": 1.85, "centre's_neighbours": [{"atoms": "Si2–N6", "group": "NH₂(Si), which leaves", "length_ang": 2.678, "bond_order": 0.12, "charge": -1.0, "hydrogen_bonds_accepted": 0}, {"atoms": "Si2–O1", "group": "OH", "length_ang": 1.64, "bond_order": 0.76, "charge": -0.94, "hydrogen_bonds_accepted": 0, "angle_from_the_leaving_atom": 77}, {"atoms": "Si2–O3", "group": "OH", "length_ang": 1.649, "bond_order": 0.74, "charge": -0.92, "hydrogen_bonds_accepted": 0, "angle_from_the_leaving_atom": 79}, {"atoms": "Si2–N4", "group": "NH(Si)", "length_ang": 1.708, "bond_order": 0.78, "charge": -1.19, "hydrogen_bonds_accepted": 0, "angle_from_the_leaving_atom": 80}, {"atoms": "Si2–O10", "group": "O(P)", "length_ang": 1.696, "bond_order": 0.61, "charge": -0.99, "hydrogen_bonds_accepted": 0, "angle_from_the_leaving_atom": 178}], "other_imaginary_modes_counted_as_real_per_cm": ["8i"]}, {"point": "the products' complex", "molecules": "Si₂H₇PNO₆⁻ + SiH₅N + 3 H₂O", "free_energy_at_25_C_kJ_per_mol": {"ωB97M-V": -29.8, "PBE0-D3(BJ)": -34.9, "r²SCAN-D4": -39.7, "LC-ωPBE-D3(BJ)": -32.6, "ωB97M-V in C-PCM": -30.5}, "energy_without_thermal_terms_by_ωB97M-V_kJ_per_mol": -98.8, "centre": "Si2", "centre's_charge": 1.88, "centre's_neighbours": [{"atoms": "Si2–N6", "group": "NH₂(Si), which leaves", "length_ang": 4.835, "bond_order": 0, "charge": -0.98, "hydrogen_bonds_accepted": 1}, {"atoms": "Si2–O1", "group": "OH", "length_ang": 1.631, "bond_order": 0.78, "charge": -0.94, "hydrogen_bonds_accepted": 0}, {"atoms": "Si2–O3", "group": "OH", "length_ang": 1.629, "bond_order": 0.77, "charge": -0.94, "hydrogen_bonds_accepted": 0}, {"atoms": "Si2–N4", "group": "NH(Si)", "length_ang": 1.704, "bond_order": 0.78, "charge": -1.2, "hydrogen_bonds_accepted": 0}, {"atoms": "Si2–O8", "group": "O(P)", "length_ang": 1.66, "bond_order": 0.66, "charge": -0.99, "hydrogen_bonds_accepted": 0}]}], "barrier": {"at_25_C_kJ_per_mol": {"ωB97M-V": 55.9, "PBE0-D3(BJ)": 54.8, "r²SCAN-D4": 50.8, "LC-ωPBE-D3(BJ)": 53.5, "ωB97M-V in C-PCM": 57.7}, "range_over_the_methods_kJ_per_mol": 6.9, "that_range_as_percent_of_ωB97M-V's_barrier": 12, "by_ωB97M-V_it_runs": "from the separate reactants to saddle 1", "its_parts_by_ωB97M-V_kJ_per_mol": {"energy_in_a_vacuum": -118.6, "the_continuum": 98.6, "zero_point_energy": 15.2, "thermal_enthalpy": -3.6, "minus_T_times_entropy": 64.3}, "the_same_rise_by_the_structures'_B3LYP-D4_kJ_per_mol": 57.1}, "rates": [{"celsius": 25, "barrier_by_ωB97M-V_kJ_per_mol": 55.9, "log10_of_the_rate_per_second_with_1_mol_per_L_of_etchant": {"ωB97M-V": 3.0, "PBE0-D3(BJ)": 3.2, "r²SCAN-D4": 3.9, "LC-ωPBE-D3(BJ)": 3.4, "ωB97M-V in C-PCM": 2.7}, "log10_of_the_dilute_rate_constant_from_the_separate_reactants_by_ωB97M-V_L_per_mol_s": 3.0}, {"celsius": 80, "barrier_by_ωB97M-V_kJ_per_mol": 67.9, "log10_of_the_rate_per_second_with_1_mol_per_L_of_etchant": {"ωB97M-V": 2.8, "PBE0-D3(BJ)": 3.0, "r²SCAN-D4": 3.6, "LC-ωPBE-D3(BJ)": 3.2, "ωB97M-V in C-PCM": 2.6}}, {"celsius": 160, "barrier_by_ωB97M-V_kJ_per_mol": 85.4, "log10_of_the_rate_per_second_with_1_mol_per_L_of_etchant": {"ωB97M-V": 2.7, "PBE0-D3(BJ)": 2.8, "r²SCAN-D4": 3.3, "LC-ωPBE-D3(BJ)": 2.9, "ωB97M-V in C-PCM": 2.4}}], "another_path": {"mechanism": "associative: the centre takes a new group, and the bond breaks afterwards", "points": ["the reactants' complex", {"point": "saddle 3", "what": "Between the two ends of its descents, Si2–O12 forms.", "unstable_mode_per_cm": "108i", "that_mode_mostly_changes": ["Si2–O12"], "free_energy_at_25_C_kJ_per_mol": {"ωB97M-V": 56.7, "PBE0-D3(BJ)": 56.6, "r²SCAN-D4": 51.4, "LC-ωPBE-D3(BJ)": 56.2, "ωB97M-V in C-PCM": 59.5}, "energy_without_thermal_terms_by_ωB97M-V_kJ_per_mol": -25.7, "centre": "Si2", "centre's_charge": 1.83, "centre's_neighbours": [{"atoms": "Si2–N6", "group": "NH(Si), which leaves", "length_ang": 1.7, "bond_order": 0.82, "charge": -1.18, "hydrogen_bonds_accepted": 0}, {"atoms": "Si2–O1", "group": "OH", "length_ang": 1.679, "bond_order": 0.67, "charge": -0.92, "hydrogen_bonds_accepted": 0, "angle_from_the_leaving_atom": 99}, {"atoms": "Si2–O3", "group": "OH", "length_ang": 1.629, "bond_order": 0.81, "charge": -0.93, "hydrogen_bonds_accepted": 0, "angle_from_the_leaving_atom": 128}, {"atoms": "Si2–N4", "group": "NH₂(Si)", "length_ang": 1.843, "bond_order": 0.54, "charge": -0.97, "hydrogen_bonds_accepted": 0, "angle_from_the_leaving_atom": 115}, {"atoms": "Si2–O12", "group": "O(P)", "length_ang": 2.359, "bond_order": 0.19, "charge": -1.02, "hydrogen_bonds_accepted": 1, "angle_from_the_leaving_atom": 77}]}, {"point": "intermediate 2", "what": "an adduct", "molecules": "Si₃H₁₂PN₂O₆⁻ + 3 H₂O", "free_energy_at_25_C_kJ_per_mol": {"PBE0-D3(BJ)": 9.0, "r²SCAN-D4": 4.5, "LC-ωPBE-D3(BJ)": 4.3, "ωB97M-V in C-PCM": 8.5}, "energy_without_thermal_terms_by_ωB97M-V_kJ_per_mol": -72.8, "note": "It's the same molecule as intermediate 1, but for its conformer and any protons away from the centre, with a like group named as the one that leaves. So no saddle need be crossed between them.", "centre": "Si2", "centre's_charge": 1.79, "centre's_neighbours": [{"atoms": "Si2–N6", "group": "NH(Si), which leaves", "length_ang": 1.728, "bond_order": 0.77, "charge": -1.18, "hydrogen_bonds_accepted": 0}, {"atoms": "Si2–O1", "group": "OH", "length_ang": 1.674, "bond_order": 0.69, "charge": -0.91, "hydrogen_bonds_accepted": 1, "angle_from_the_leaving_atom": 120}, {"atoms": "Si2–O3", "group": "OH", "length_ang": 1.666, "bond_order": 0.71, "charge": -0.92, "hydrogen_bonds_accepted": 0, "angle_from_the_leaving_atom": 123}, {"atoms": "Si2–N4", "group": "NH₂(Si)", "length_ang": 2.042, "bond_order": 0.38, "charge": -0.93, "hydrogen_bonds_accepted": 0, "angle_from_the_leaving_atom": 90}, {"atoms": "Si2–O12", "group": "O(P)", "length_ang": 1.778, "bond_order": 0.52, "charge": -0.98, "hydrogen_bonds_accepted": 0, "angle_from_the_leaving_atom": 89}]}, "intermediate 1", "saddle 2", "the products' complex"], "barrier_at_25_C_kJ_per_mol": {"ωB97M-V": 56.7, "PBE0-D3(BJ)": 56.6, "r²SCAN-D4": 51.4, "LC-ωPBE-D3(BJ)": 56.2, "ωB97M-V in C-PCM": 59.5}}, "net_reaction": {"about": "That bond's reaction with the neutral reagent, between separate molecules in the continuum with no explicit water, each at 1 mol/L but for water, which is pure. Against eight measured equilibria, ωB97M-V's net reactions are 28 kJ/mol (109%) too favourable for the four in which HF replaces a borate's OH, and 6 (47%) off on average for the rest.", "smiles": "O=P(O)(O)O + O[Si](O)(N[SiH3])N[SiH3] >> N[SiH3] + O=P(O)(O)O[Si](O)(O)N[SiH3]", "free_energy_at_25_C_kJ_per_mol": {"ωB97M-V": -31.6, "PBE0-D3(BJ)": -29.2, "r²SCAN-D4": -33.1, "LC-ωPBE-D3(BJ)": -29.5, "CCSD(T)": -31.8, "ωB97M-V in C-PCM": -36.4}, "energy_without_thermal_terms_by_ωB97M-V_kJ_per_mol": -40.6}, "other_saddles_or_held_points": {"about": "These are the structures' own B3LYP-D4 energies, with no thermal terms, above the reactants' complex. None is on the paths above.", "list": [{"between": ["the reactants' complex", "an adduct"], "is_a_saddle": true, "energy_kJ_per_mol": 45.8, "changing_bonds_ang": ["Si–O 2.32"]}, {"between": ["intermediate 2", "an adduct"], "is_a_saddle": true, "energy_kJ_per_mol": 58.5, "changing_bonds_ang": ["N–H 1.40", "O–H 1.15"]}, {"between": ["intermediate 1", "an adduct"], "is_a_saddle": true, "energy_kJ_per_mol": 62.2, "changing_bonds_ang": ["N–H 1.44", "O–H 1.37", "O–H 1.09", "O–H 1.12"]}]}, "starts_in_the_search": 9529, "series": ["Si(OH)–NHSiH₃, with OH or NHSiH₃ on the centre, in which what changes is the number of NHSiH₃ groups on the centre", "Si(NHSiH₃)(OH)₂–NHSiH₃ with each etchant"], "structures_ang": {"the separate cluster": ["O 1.106 1.674 -1.715", "Si 0.167 0.816 -0.665", "O -0.962 1.800 0.033", "N 0.983 0.200 0.704", "Si 0.586 0.372 2.384", "N -0.464 -0.460 -1.607", "Si -0.858 -2.058 -1.063", "H 1.444 2.533 -1.421", "H -1.684 2.144 -0.513", "H 1.817 -0.357 0.514", "H -0.804 -0.066 2.664", "H 0.715 1.774 2.861", "H 1.528 -0.479 3.150", "H -0.614 -0.278 -2.601", "H -1.700 -2.701 -2.101", "H 0.344 -2.906 -0.843", "H -1.604 -2.008 0.219"], "the reactants' complex": ["O -0.253 -0.237 3.047", "Si -0.735 0.575 1.715", "O -1.610 -0.294 0.643", "N -1.806 1.825 2.181", "Si -3.340 2.236 1.490", "N 0.716 1.139 0.912", "Si 0.689 2.381 -0.322", "O -0.286 -1.881 -1.011", "P 1.152 -2.263 -0.716", "O 1.993 -0.922 -0.466", "O 1.853 -2.869 -2.005", "O 1.359 -3.235 0.411", "O -0.782 -0.374 -3.192", "O 1.566 -1.355 -4.149", "O 1.647 -2.114 2.841", "H -0.643 -0.889 -2.354", "H -1.130 -0.910 0.021", "H -1.497 2.430 2.942", "H -4.361 1.175 1.689", "H -3.242 2.483 0.029", "H -3.810 3.476 2.156", "H 1.494 1.260 1.568", "H 1.977 2.366 -1.055", "H -0.423 2.068 -1.249", "H 0.479 3.742 0.235", "H 1.509 -2.809 3.502", "H 1.776 -2.295 -2.832", "H -0.777 0.556 -2.919", "H 1.502 -0.217 0.050", "H 2.248 -0.668 -4.194", "H 0.731 -0.881 -3.897", "H 1.546 -2.566 1.959", "H 0.459 -0.932 2.969"], "saddle 1": ["O 0.999 2.246 -0.523", "Si 1.512 0.720 -0.738", "O 3.174 0.889 -0.712", "N 1.307 -0.179 -2.165", "Si -0.101 -0.569 -3.104", "N 1.313 -0.258 0.811", "Si 2.806 -0.860 1.647", "O -2.473 0.824 1.113", "P -1.994 1.107 -0.304", "O -3.294 0.754 -1.220", "O -0.859 0.172 -0.747", "O -1.600 2.557 -0.547", "O -2.529 -1.605 2.259", "O -0.688 -2.306 0.274", "O -0.278 1.107 2.691", "H 0.014 2.447 -0.546", "H 3.535 1.684 -0.296", "H 2.186 -0.336 -2.660", "H -0.990 0.572 -3.428", "H 0.484 -1.003 -4.411", "H -0.899 -1.724 -2.634", "H 0.756 0.314 1.502", "H 3.568 0.306 2.128", "H 3.562 -1.698 0.700", "H 2.311 -1.667 2.783", "H -3.137 0.901 -2.167", "H -0.902 -1.486 -0.237", "H -3.403 -1.998 2.116", "H -2.569 -0.714 1.817", "H 0.681 -1.072 0.637", "H -1.297 -2.236 1.043", "H -1.129 1.059 2.179", "H -0.066 2.051 2.737"], "intermediate 1": ["O 1.600 0.126 -0.265", "Si 0.121 0.860 -0.511", "O -0.151 2.312 0.257", "N -0.938 0.338 -1.777", "Si -2.303 -0.705 -1.610", "N 1.141 2.009 -1.877", "Si 2.183 3.288 -1.166", "O 1.006 -1.370 1.936", "P -0.451 -0.938 1.972", "O -1.404 -2.218 1.911", "O -0.770 -0.131 0.661", "O -0.876 -0.157 3.189", "O -0.682 -4.160 0.241", "O -1.559 2.349 2.619", "O 1.925 -3.475 0.552", "H 1.587 -0.486 0.505", "H -0.663 2.296 1.100", "H -0.797 0.696 -2.718", "H -3.334 -0.213 -0.660", "H -2.938 -0.772 -2.956", "H -1.961 -2.096 -1.224", "H 1.689 1.376 -2.469", "H 3.274 3.559 -2.134", "H 2.767 2.825 0.105", "H 1.365 4.504 -0.997", "H -1.139 -2.926 1.252", "H 0.462 2.450 -2.508", "H -0.989 -3.910 -0.644", "H 0.297 -3.995 0.232", "H -1.317 1.424 2.904", "H -1.118 2.934 3.253", "H 2.345 -3.114 -0.243", "H 1.625 -2.679 1.069"], "saddle 2": ["O -1.690 -0.480 0.821", "Si -0.426 -0.969 -0.102", "O -0.812 -1.307 -1.669", "N 0.743 -1.945 0.674", "Si 2.396 -1.512 0.950", "N -1.843 -3.223 0.182", "Si -3.196 -3.239 -0.921", "O 0.205 1.026 -2.698", "P 0.686 1.556 -1.377", "O 0.510 0.437 -0.261", "O 2.262 1.757 -1.471", "O 0.029 2.821 -0.865", "O 3.328 2.541 0.817", "O -2.137 2.198 0.661", "O 1.098 4.013 1.310", "H 2.697 2.045 -0.610", "H -0.517 -0.578 -2.266", "H 0.473 -2.872 0.989", "H 2.553 -0.342 1.854", "H 3.127 -1.201 -0.304", "H 3.043 -2.684 1.593", "H -1.229 -4.035 0.090", "H -3.821 -1.898 -0.965", "H -4.255 -4.210 -0.525", "H -2.698 -3.633 -2.259", "H -2.093 -3.135 1.169", "H -1.387 2.490 0.080", "H 2.578 3.119 1.115", "H 3.325 1.787 1.429", "H -2.939 2.395 0.154", "H -1.883 0.493 0.783", "H 0.667 3.629 0.500", "H 1.205 4.957 1.120"], "the products' complex": ["O 2.846 -0.126 0.944", "Si 1.217 -0.160 1.012", "O 0.636 -1.676 0.891", "N 0.753 0.524 2.503", "Si -0.434 0.063 3.674", "N -2.870 1.476 -0.989", "Si -2.713 1.307 0.752", "O 0.610 0.749 -0.238", "P 0.622 0.893 -1.832", "O -0.483 2.000 -2.081", "O 1.943 1.435 -2.294", "O 0.194 -0.432 -2.428", "O 3.869 -0.369 -1.541", "O 2.069 -2.422 -2.183", "O -1.242 -2.146 -0.964", "H 3.285 -0.231 0.055", "H -0.110 -1.869 0.261", "H 1.244 1.392 2.729", "H -0.835 -1.342 3.440", "H 0.131 0.204 5.041", "H -1.657 0.911 3.621", "H -1.404 1.777 -1.686", "H -1.843 2.400 1.237", "H -4.016 1.383 1.463", "H -2.107 -0.017 1.004", "H 1.862 -2.828 -1.327", "H 3.293 0.350 -1.899", "H 3.383 -1.185 -1.805", "H -3.247 0.651 -1.463", "H 1.367 -1.734 -2.302", "H -3.428 2.279 -1.291", "H -0.830 -1.479 -1.577", "H -2.107 -1.781 -0.727"], "saddle 3": ["O 1.897 1.504 2.238", "Si 1.056 1.120 0.836", "O 2.284 0.862 -0.203", "N 0.349 -0.494 1.378", "Si 0.519 -0.960 3.120", "N -0.048 2.412 0.836", "Si -1.204 2.971 -0.330", "O -0.941 -1.080 -2.817", "P 0.037 -0.026 -2.349", "O -0.084 1.139 -3.483", "O 1.495 -0.490 -2.300", "O -0.336 0.614 -1.000", "O -1.349 -2.988 -1.007", "O -2.346 -0.684 0.323", "O 1.342 -2.506 -0.354", "H 2.803 1.172 2.303", "H 2.082 0.364 -1.050", "H -0.662 -0.539 1.120", "H -0.223 -2.233 3.251", "H -0.102 0.093 3.943", "H 1.949 -1.159 3.412", "H 0.109 3.061 1.608", "H -0.656 3.254 -1.676", "H -1.619 4.298 0.220", "H -2.453 2.184 -0.438", "H 0.379 1.956 -3.235", "H 0.771 -1.253 0.778", "H -1.237 -2.338 -1.760", "H -1.758 -3.777 -1.390", "H -2.205 -1.591 -0.017", "H -1.817 -0.131 -0.299", "H 0.450 -2.866 -0.554", "H 1.514 -1.886 -1.102"], "intermediate 2": ["O -0.264 -1.452 -0.125", "Si 0.226 -0.030 -0.860", "O 1.432 0.818 -0.082", "N 1.760 -1.127 -1.643", "Si 3.165 -1.438 -0.562", "N -0.301 0.351 -2.461", "Si -1.597 1.422 -2.865", "O -2.366 1.048 1.985", "P -1.406 1.773 1.084", "O -0.094 2.224 1.691", "O -2.225 3.060 0.549", "O -1.114 0.942 -0.211", "O -2.752 -1.434 1.014", "O 0.503 -2.024 2.493", "O 0.950 0.523 3.621", "H -1.186 -1.440 0.236", "H 1.084 1.441 0.597", "H 1.363 -2.008 -1.989", "H 2.694 -1.717 0.804", "H 3.866 -2.632 -1.095", "H 4.062 -0.270 -0.629", "H 0.172 -0.065 -3.260", "H -1.627 1.483 -4.353", "H -2.938 0.964 -2.419", "H -1.402 2.810 -2.374", "H 2.103 -0.644 -2.482", "H -1.726 3.602 -0.085", "H -2.756 -2.062 1.753", "H -2.674 -0.537 1.436", "H 1.339 -2.513 2.505", "H 0.333 -1.845 1.539", "H 0.803 -0.368 3.234", "H 0.574 1.142 2.954"]}, "run_times": ["search by a learned potential (OrbMol-v2) plus a model of solvation (33 atoms): 927 s on 32 vCPUs (AMD EPYC).", "convergence of saddles, with the descents to their ends, by B3LYP-D4 in C-PCM water, in PySCF, 6 runs (33 atoms): 617 to 1,968 s each on 16 vCPUs (AMD EPYC, Intel Xeon).", "relaxation of the lowest candidates by B3LYP-D4 in C-PCM water, in PySCF, 4 runs (33 atoms): 688 to 881 s each on 16 vCPUs (AMD EPYC, Intel Xeon).", "vibrations by B3LYP-D4 in C-PCM water, in PySCF, 7 runs (33 atoms): 998 to 1,727 s each on 32 vCPUs (AMD EPYC, Intel Xeon).", "def2-TZVPD single points in PySCF, in four functionals in SMD water, and in ωB97M-V also in C-PCM and a vacuum, 10 runs (33 atoms): 884 to 1,284 s each on 8 vCPUs (AMD EPYC, Intel Xeon).", "search by a learned potential (OrbMol-v2) plus a model of solvation, 3 runs (16 to 18 atoms): 182 to 438 s each on 16 vCPUs (AMD EPYC, Intel Xeon).", "relaxation of the lowest candidates by B3LYP-D4 in C-PCM water, in PySCF, 2 runs (17 to 18 atoms): 159 to 240 s each on 8 vCPUs (AMD EPYC, Intel Xeon).", "vibrations by B3LYP-D4 in C-PCM water, in PySCF, 3 runs (16 to 18 atoms): 153 to 286 s each on 16 vCPUs (AMD EPYC).", "relaxation of the lowest candidates by B3LYP-D4 in C-PCM water, in PySCF, 3 runs (7 to 16 atoms): 19 to 199 s each on 4 vCPUs (AMD EPYC).", "search by a learned potential (OrbMol-v2) plus a model of solvation, 2 runs (7 to 8 atoms): 22 to 161 s each on 4 vCPUs (AMD EPYC).", "vibrations by B3LYP-D4 in C-PCM water, in PySCF, 2 runs (7 to 8 atoms): 32 to 79 s each on 4 vCPUs (AMD EPYC).", "def2-TZVPD single points in PySCF, in four functionals in SMD water, and in ωB97M-V also in C-PCM and a vacuum, 5 runs (7 to 18 atoms): 45 to 383 s each on 4 vCPUs (AMD EPYC)."]}